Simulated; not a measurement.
{"formula": "Mg2SnO4", "space_group": "Imma", "property": "orbital make-up of the electronic states", "method": {"name": "r²SCAN, with Löwdin's projections of the states", "program": "our DFT code", "known_error": "In our tests on 61 crystals, our DFT code and VASP agreed within 0.05 eV on a centre and 1 point on a share nine times in ten, but another choice of orbitals often changes a share by 10 to 60% of itself, and typically moves a centre by 0.1 eV, or by 0.3 for an early metal's d and 0.7 for a metal's p."}, "notes": ["Our DFT code projects the states on free atoms' orbitals, made orthogonal by Löwdin's method, and our own script averages over energy, so counts and shares are approximate.", "A shell's centre is the mean energy of the middle 80% of its filled states, over all its element's atoms, and its marks are the means around their 10% and 90% points. Its count includes its share of the bonds, so a formally empty shell has one too.", "What a shell has below the lowest energy that is counted, as in the 2s bands of N, O and F, is left out, so its count can be short.", "Energies are from the valence-band top, and states are counted down to −12 eV, or −17 for Sn 5s. A shell may have gaps between its marks, so its centre is a mean and needn't be a level. Weight in a distant band can pull a mark far out, and the centre too.", "The shares of the highest filled and the lowest empty state are means over any states that are degenerate with them. Those within 0.3 eV can differ, since a flatter band nearby can outweigh that state.", "These states are calculated without spin–orbit coupling, which would split Sn 5p.", "The remaining notes are on the crystal's structure and ground state.", "The gap in r²SCAN is typically 20 to 30% too narrow, by our tests."], "caution": "Some of these results are doubtful; see the notes after them.", "values": {"filled_shells": {"Sn 5s": {"electrons_per_atom": 0.7, "centre_eV": -5.82, "lower_mark_eV": -8.3, "upper_mark_eV": -5.0}, "Sn 5p": {"electrons_per_atom": 0.9, "centre_eV": -3.4, "lower_mark_eV": -4.3, "upper_mark_eV": -2.0}, "O 2p": {"electrons_per_atom": 5.3, "centre_eV": -1.77, "lower_mark_eV": -4.3, "upper_mark_eV": -0.4}}, "shares_within_0.3_eV_of_the_valence_band_top_percent": {"O 2p": 98, "the rest": 2}, "shares_within_0.3_eV_of_the_conduction_band_bottom_percent": {"Sn 5s": 26, "O 2p": 15, "the rest": 59}, "shares_of_the_highest_filled_state_percent": {"O 2p": 98, "the rest": 2}, "shares_of_the_lowest_empty_state_percent": {"Sn 5s": 26, "O 2p": 12, "the rest": 62}}, "structure": {"cell": {"a": 6.046, "b": 6.216, "c": 8.596}, "sites": [["Mg", "4c", 0.25, 0.25, 0.25], ["Mg", "4e", 0, 0.25, 0.6371], ["Sn", "4a", 0, 0, 0], ["O", "8h", 0, 0.0181, 0.2357], ["O", "8i", 0.2334, 0.25, 0.0037]], "relaxed_in": "r²SCAN", "starting_structure": "a calculated one from the Materials Project"}, "ground_state": {"method": "r²SCAN", "program": "our DFT code", "energy_above_hull_meV_per_atom": 10, "magnetic_order": "none"}, "notes_on_the_results": {"notes": ["The rest of the states lies in shells that aren't named, such as most elements' outer s, or in no orbital, as between the atoms. At the conduction-band bottom it is so large that the named shells are a poor description. Most metals' empty p shells aren't projected on, so their neighbours' counts and shares take in part of that weight.", "The remaining notes are on the crystal's structure and ground state.", "The crystal lies 10 meV per atom above another structure of this formula, one from Alexandria in space group P4_122."]}, "run_times": {"this_property": ["Our DFT code, r²SCAN single point with density of states (14 atoms, 5×5×5 k-mesh, 11×11×11 k-mesh for the density of states): 14 s on 16 vCPUs (AMD EPYC)."]}}